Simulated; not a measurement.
{"formula": "GaPTeSe3", "space_group": "P1", "property": "spin–orbit splittings at the band edges", "method": {"name": "r²SCAN with spin–orbit coupling", "program": "dft", "known_error": "In our tests on 11 semiconductors with no atom heavier than tellurium, r²SCAN's split-off energies were typically 5% under the measured ones (in Carrier and Wei, arXiv:cond-mat/0403409), while its gaps are usually too narrow, and its spin splittings have had only one test against measurement (Sakano et al., arXiv:1205.3005)."}, "notes": ["The bands, and so the gap, were made self-consistent with spin–orbit coupling, with no atom moved.", "Coordinates of k are in the reciprocal axes of the conventional cell.", "The remaining notes are on the crystal's structure and ground state.", "Without spin–orbit coupling, a narrow gap in r²SCAN+rVV10 of a compound of Sb, Te, Hg or Tl can be too wide as well as too narrow."], "values": {"r²SCAN_gap_without_the_coupling_eV": 1.1, "r²SCAN_gap_with_the_coupling_eV": 1.1, "valence_top_at": "near k = (0.5, −0.47, 0)", "conduction_bottom_at": "zone-boundary point k = (0, 0, 0.5)", "valence_spin_splitting_meV": 19, "valence_spin_splitting_coefficient_α_eV_Å": 0.3, "conduction_spin_splitting_meV": 0, "conduction_spin_splitting_coefficient_α_eV_Å": 0.18}, "structure": {"cell": {"a": 5.804, "b": 5.954, "c": 6.246, "alpha": 116.29, "beta": 117.35, "gamma": 90.65}, "sites": [["Ga", "1a", 0, 0, 0], ["P", "1a", 0.262, 0.7711, 0.5082], ["Te", "1a", 0.8555, 0.41, 0.2354], ["Se", "1a", 0.1556, 0.1139, 0.75], ["Se", "1a", 0.3775, 0.8747, 0.2634], ["Se", "1a", 0.5966, 0.6492, 0.7539]], "relaxed_in": "r²SCAN+rVV10", "starting_structure": "a calculated one from the Open Quantum Materials Database"}, "ground_state": {"method": "r²SCAN+rVV10", "program": "dft", "energy_above_hull_meV_per_atom": 59, "magnetic_order": "none"}, "notes_on_the_results": {"notes": ["Without the coupling, neither edge is a threefold level that lies clear of the other bands, so no split-off energy is given.", "Spins at the valence edge: the band's two branches lie 19 meV apart. The edge lies 0.038 Å⁻¹ from the zone-boundary point k = (0.5, −0.5, 0), where time reversal makes them meet, and 4.5 meV higher than the band there. Near that point they part by 2αk, with a linear coefficient α of 0.30 eV Å roughly along [1 −3 −2], 0.17 roughly along [1 −1 3], and next to nothing at right angles to both. The spins mix Rashba's pattern with a radial one. Their component along any one axis makes up at most 76% of their squared length, with each direction of k weighted by its splitting squared. Rashba's pattern makes up 34% of the spins' squared length, with the same weights.", "Spins at the conduction edge: the band's two branches lie within 1 meV of each other. Near the zone-boundary point k = (0, 0, 0.5) they part by 2αk, with a linear coefficient α of 0.18 eV Å roughly along [0 1 1] and next to nothing across it. The spins keep mostly to one axis, roughly along [1 −2 3]. Their component along it makes up 92% of their squared length, with each direction of k weighted by its splitting squared. Rashba's pattern makes up 46% of the spins' squared length, with the same weights."]}, "run_times": {"this_property": ["r²SCAN single point, 2 runs (6 atoms): 11 s (4×4×4 k-mesh) and 25 s (252 k-points) on 4 vCPUs (AMD EPYC).", "r²SCAN single point with band energies (6 atoms, 4×4×4 k-mesh, bands at 229 k-points): 12 s on 16 vCPUs (AMD EPYC).", "r²SCAN single point with band energies, 2 runs (6 atoms, 4×4×4 k-mesh): 11 s (bands at 15 k-points) and 20 s (bands at 59 k-points) on 4 vCPUs (AMD EPYC).", "r²SCAN+SOC single point with band energies (6 atoms, 4×4×4 k-mesh, with a search for the band edges over many further k-points): 33 s on 16 vCPUs (AMD EPYC).", "Together these used 16 vCPU-minutes."]}}